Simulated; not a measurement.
{"formula": "Ag2Al2SeS3", "space_group": "C2", "property": "Pockels effect", "method": {"name": "r²SCAN perturbation theory for χ⁽²⁾, the Raman tensors, the Born charges and the vibrations at Γ, in a clamped cell at 0 K and at low optical frequency", "program": "The DFT code, with our own scripts for combining those by Veithen, Gonze and Ghosez's formula", "known_error": "In our tests on ten bulk crystals with gaps over 1.5 eV in r²SCAN, a main entry was typically 16% from the measured one and 0.6 to 1.3 times it, but three or four times off against films of AlN and GaN, and other entries were rougher."}, "notes": ["r is in Voigt's notation, with x along a, y along b and z normal to both. Symmetry gives the entries that aren't listed, and all change sign in the inverted crystal.", "Each largest value is over all polarisations of the light and directions of the field. The field's sense, which isn't given, is the one that makes r positive, and its parts' signs follow that.", "A field E changes the refractive index n by −n³rE/2.", "The electrons' and the ions' parts are given for the six largest entries only.", "The remaining notes are on the crystal's structure and ground state.", "r²SCAN puts Cu's and Ag's filled d levels too high, so such a compound's gap is typically 0.6 to 1.1 eV too narrow, and can close."], "values": {"largest_r_pm_per_V": 2.3, "largest_n3r_pm_per_V": 29.7, "largest_n3r_over_the_permittivity_along_the_field_pm_per_V": 3.75, "of_the_largest_r": {"light_polarised": "at θ = 38° from z and φ = 64° from x", "field": "at θ = 45° from z and φ = 67° from x", "electrons_part_pm_per_V": 0.97, "ions_part_pm_per_V": 1.33, "clamped_permittivity_along_the_field": 7.94, "vibrations_that_give_most": [{"frequency_cm-1": 222, "part_pm_per_V": 0.32, "kinetic_energy": "83% on S"}, {"frequency_cm-1": 107, "part_pm_per_V": 0.28, "kinetic_energy": "52% on Ag, 20% on S, 17% on Al and 11% on Se"}, {"frequency_cm-1": 71, "part_pm_per_V": 0.18, "kinetic_energy": "46% on Ag, 21% on Al, 17% on Se and 15% on S"}]}, "r_pm_per_V": {"r32": 1.66, "r43": 1.53, "r12": -1.29, "r52": 1.19, "r41": 1.1, "r61": -1.08, "r63": 1.02, "r22": 0.16}, "electrons_parts_pm_per_V": {"r32": 0.62, "r43": 0.61, "r12": -0.33, "r52": 0.49, "r41": 0.46, "r61": -0.33}, "ions_parts_pm_per_V": {"r32": 1.04, "r43": 0.91, "r12": -0.96, "r52": 0.7, "r41": 0.65, "r61": -0.76}, "refractive_indices_for_light_polarised": {"at θ = 71° from z and φ = 0° from x": 2.289, "along b": 2.354, "at θ = 19° from z and φ = 180° from x": 2.374}}, "structure": {"cell": {"a": 11.923, "b": 5.751, "c": 5.847, "beta": 118.53}, "sites": [["Ag", "4c", 0.1339, 0, 0.871], ["Al", "4c", 0.127, 0.5177, 0.3822], ["Se", "2a", 0, 0.2957, 0], ["S", "2b", 0, 0.7198, 0.5], ["S", "4c", 0.2508, 0.267, 0.7026]], "relaxed_in": "r²SCAN", "starting_structure": "a calculated one from the Open Quantum Materials Database"}, "ground_state": {"method": "r²SCAN", "program": "dft", "energy_above_hull_meV_per_atom": 3, "magnetic_order": "none"}, "notes_on_the_results": {"notes": ["The electrons' response keeps r²SCAN's own gap, which is about 2.3 eV on its k-mesh, though a mesh can miss the band edges. The cell is clamped, as above its acoustic resonances, so the part that a piezoelectric strain adds is left out.", "The product n³r is largest for about the same light and field as r.", "The ratio of n³r to the clamped permittivity along the field is largest for about the same light and field as r."]}, "run_times": {"this_property": ["r²SCAN DFPT Raman tensors and χ⁽²⁾ with their ground state (8 atoms, 4×4×4 k-mesh, 7×7×7 k-mesh for the density and further k-points of its own for the field's response): 2.2 min on 16 vCPUs (AMD EPYC).", "r²SCAN DFPT Γ-point phonons, permittivity and Born charges with their ground state (8 atoms, 96 k-points, further k-points of its own for the field's response): 37 s on 16 vCPUs (AMD EPYC).", "Together these used 45 vCPU-minutes."]}}